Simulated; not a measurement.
{"formula": "Mg8RhPd2", "space_group": "Immm", "property": "plasma frequency and Fermi velocity", "method": {"name": "r²SCAN", "program": "The DFT code and BoltzTraP2 26.3.1", "known_error": "In our tests on 28 metals, its plasma frequencies missed the measured ones by 13% in the median and were mostly too high, most of all in the magnets Fe and FeSn, at 1.7 and 2.6 times the measured."}, "notes": ["BoltzTraP2 interpolated the bands from 1156 irreducible k-points. The sums over the Fermi surface are at 300 K, without spin–orbit coupling. The plasma frequency is Drude's, unscreened. All electrons are taken to have one mean free path λ, which isn't calculated. Correlations that make electrons heavier are left out."], "values": {"plasma_frequency_eV": 5.36, "rms_fermi_velocity_1e5_m_per_s": 7.2, "resistivity_times_mean_free_path_1e-16_ohm_m2": 13.0, "lowest_plasma_frequency_eV": 4.36, "highest_plasma_frequency_eV": 5.87, "resistivity_times_mean_free_path_along_best_axis_1e-16_ohm_m2": 11.2, "resistivity_times_mean_free_path_along_worst_axis_1e-16_ohm_m2": 18.5}, "structure": {"cell": {"a": 4.391, "b": 7.397, "c": 12.302}, "sites": [["Mg", "4g", 0, 0.3093, 0], ["Mg", "4i", 0, 0, 0.1392], ["Mg", "8l", 0, 0.2196, 0.3449], ["Rh", "2b", 0, 0.5, 0.5], ["Pd", "4j", 0.5, 0, 0.3018]], "relaxed_in": "r²SCAN", "starting_structure": "a calculated one from the Alexandria database"}, "ground_state": {"method": "r²SCAN", "program": "dft", "energy_above_hull_meV_per_atom": 23, "magnetic_order": "none"}, "notes_on_the_results": {"notes": ["The plasma frequency is 5.87 eV along a, 5.71 along b and 4.36 along c, with a root mean square of 5.36. On their own k-mesh, these sums have 0.38 states per eV and atom at the Fermi level.", "The resistivity times λ is 11.2 × 10⁻¹⁶ Ω m² along a, 11.5 along b and 18.5 along c, with a harmonic mean of 13.0."]}, "run_times": {"this_property": ["r²SCAN single point with band energies, 7 runs (11 atoms, 240 k-points): from 7 s (bands at 77 k-points) to 27 s (bands at 1,156 k-points) on 16 vCPUs (AMD EPYC), summing to 1.8 min.", "BoltzTraP2, band interpolation and Boltzmann transport, 4 runs (11 atoms, 7 bands): from 6 s (77 irreducible k-points) to 14 s (1,156 irreducible k-points) on 4 vCPUs (Intel Xeon), summing to 38 s.", "Together these used 32 vCPU-minutes."]}}